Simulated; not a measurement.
{"formula": "ZnNi(CN)4", "space_group": "P4_2/mcm", "property": "dielectric response", "method": {"name": "r²SCAN perturbation theory, at 0 K", "program": "dft", "known_error": "In our tests against measurements, in r²SCAN, electronic permittivities under 5, in transition metals' compounds, were typically 10% off (4 crystals), and static ones under 20 were 4% off (85, mostly measured at room temperature)."}, "notes": ["The indices and the reflectance, at normal incidence, hold well below the gap and above the vibrations, and the polarisability is by Clausius and Mossotti's relation. A single permittivity is a mean over directions, and the single index and the reflectance follow from the mean electronic permittivity. The principal indices are listed lowest first, and the birefringence is their spread.", "Tensors have x along a and y in the plane of a and b, and a Born tensor is that of the atom at its site's listed position, with a row for each direction of the field.", "The listed frequencies are harmonic, at Γ and transverse, with each degenerate set given once. Stability away from Γ wasn't calculated.", "The remaining notes are on the crystal's structure and ground state.", "The gap in r²SCAN is typically 20 to 30% too narrow, by our tests."], "structure": {"cell": {"a": 5.231, "c": 12.982}, "sites": [["Zn", "2b", 0, 0, 0.25], ["Ni", "2c", 0.5, 0.5, 0], ["C", "8o", 0.3242, 0.3242, 0.0989], ["N", "8o", 0.2108, 0.2108, 0.1603]], "relaxed_in": "r²SCAN", "starting_structure": "a calculated one from the Open Quantum Materials Database"}, "values": {"static_permittivity": 3.45, "electronic_permittivity": 2.68, "ionic_permittivity": 0.77, "refractive_index": 1.64, "principal_refractive_indices": [1.591, 1.591, 1.726], "birefringence": 0.135, "reflectance_below_the_gap": 0.058, "electronic_polarisability_Å3_per_formula_unit": 15.2, "static_permittivity_tensor": [[3.29, 0, 0], [0, 3.29, 0], [0, 0, 3.76]], "electronic_permittivity_tensor": [[2.53, 0, 0], [0, 2.53, 0], [0, 0, 2.98]], "born_charges_e": [{"site": "Zn", "mean": 2.34, "tensor": [[2.22, 0, 0], [0, 2.22, 0], [0, 0, 2.57]]}, {"site": "Ni", "mean": -0.51, "tensor": [[-0.29, -0.7, 0], [-0.7, -0.29, 0], [0, 0, -0.94]]}, {"site": "C", "mean": 0.57, "tensor": [[0.45, 0.43, -0.32], [0.43, 0.45, -0.32], [-0.29, -0.29, 0.82]]}, {"site": "N", "mean": -1.03, "tensor": [[-0.94, -0.46, 0.55], [-0.46, -0.94, 0.55], [0.54, 0.54, -1.23]]}], "infrared_active_frequencies_cm-1": [52, 137, 199, 202, 246, 278, 477, 477, 485, 598, 602, 2228, 2231], "permittivity_that_each_adds": [0.02, 0.0, 0.28, 0.17, 0.13, 0.02, 0.06, 0.02, 0.04, 0.0, 0.0, 0.02, 0.01], "other_optical_frequencies_cm-1": [67, 95, 109, 123, 148, 154, 181, 183, 188, 208, 226, 252, 325, 332, 340, 353, 421, 426, 490, 519, 519, 557, 563, 564, 604, 2241, 2249, 2271, 2274], "highest_polar_longitudinal_frequency_cm-1": 2247}, "measured": ["Measured: highest zone-centre phonon 2214 cm⁻¹ (powder, Raman spectroscopy)."], "ground_state": {"method": "r²SCAN", "program": "dft", "energy_above_hull_meV_per_atom": 239, "magnetic_order": "none"}, "notes_on_the_results": {"notes": ["Of the 0.77 that the ions add to the mean permittivity, 0.28 comes from the vibration at 199 cm⁻¹ (kinetic energy 71% N, 13% Ni and 12% Zn), 0.17 from that at 202 cm⁻¹ (45% N, 44% Zn and 10% C) and 0.13 from that at 246 cm⁻¹ (42% Ni, 41% Zn and 13% C). The polar vibrations' mean frequency, weighted by what each adds and taken over inverse squares, is 229 cm⁻¹. That leaves out those under 199 cm⁻¹, which together add only 0.02.", "The lowest optical vibration's kinetic energy is 53% Ni, 24% C, 12% Zn and 12% N, and the highest one's 55% C and 45% N.", "The structure's symmetry forbids piezoelectricity."]}, "run_times": {"this_property": ["r²SCAN DFPT Γ-point phonons, permittivity and Born charges with their ground state (20 atoms, 32 k-points, further k-points of its own for the field's response): 35 s on 16 vCPUs (AMD EPYC)."]}}